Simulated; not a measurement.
{"formula": "Rh3PdAl4", "space_group": "P4/mmm", "property": "plasma frequency and Fermi velocity", "method": {"name": "r²SCAN", "program": "The DFT code and BoltzTraP2 26.3.1", "known_error": "In our tests on 28 metals, its plasma frequencies missed the measured ones by 13% in the median and were mostly too high, most of all in the magnets Fe and FeSn, at 1.7 and 2.6 times the measured."}, "notes": ["BoltzTraP2 interpolated the bands from 1156 irreducible k-points. The sums over the Fermi surface are at 300 K, without spin–orbit coupling. The plasma frequency is Drude's, unscreened. All electrons are taken to have one mean free path λ, which isn't calculated. Correlations that make electrons heavier are left out."], "structure": {"cell": {"a": 2.947, "c": 12.417}, "sites": [["Rh", "1a", 0, 0, 0], ["Rh", "2g", 0, 0, 0.2445], ["Pd", "1b", 0, 0, 0.5], ["Al", "2h", 0.5, 0.5, 0.1224], ["Al", "2h", 0.5, 0.5, 0.3679]], "relaxed_in": "r²SCAN", "starting_structure": "a calculated one from the Alexandria database"}, "values": {"plasma_frequency_eV": 4.7, "rms_fermi_velocity_1e5_m_per_s": 6.11, "resistivity_times_mean_free_path_1e-16_ohm_m2": 15.9, "lowest_plasma_frequency_eV": 4.3, "highest_plasma_frequency_eV": 5.41, "resistivity_times_mean_free_path_along_best_axis_1e-16_ohm_m2": 13.8, "resistivity_times_mean_free_path_along_worst_axis_1e-16_ohm_m2": 17.3}, "ground_state": {"method": "r²SCAN", "program": "dft", "energy_above_hull_meV_per_atom": 24, "magnetic_order": "none"}, "notes_on_the_results": {"notes": ["The plasma frequency is 4.30 eV in the ab plane and 5.41 along c, with a root mean square of 4.70. On their own k-mesh, these sums have 0.30 states per eV and atom at the Fermi level.", "The resistivity times λ is 17.3 × 10⁻¹⁶ Ω m² in the ab plane and 13.8 along c, with a harmonic mean of 15.9."]}, "run_times": {"this_property": ["r²SCAN single point with band energies, 2 runs (8 atoms, 392 k-points): 13 s (bands at 84 k-points) and 19 s (bands at 198 k-points) on 4 vCPUs (AMD EPYC).", "r²SCAN single point with band energies, 5 runs (8 atoms, 392 k-points): from 9 s (bands at 320 k-points) to 16 s (bands at 1,156 k-points) on 16 vCPUs (AMD EPYC), summing to 57 s.", "BoltzTraP2, band interpolation and Boltzmann transport, 4 runs (8 atoms, 8 bands): from 10 s (84 irreducible k-points) to 21 s (1,156 irreducible k-points) on 4 vCPUs (AMD EPYC), summing to 59 s.", "Together these used 21 vCPU-minutes."]}}